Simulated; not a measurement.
{"formula": "ZrTaVO6", "space_group": "P4_2nm", "property": "phonon spectrum", "method": {"name": "harmonic phonons by finite displacements in r²SCAN+U", "program": "The DFT code for the forces and phonopy 4.13 for the interpolation, with our own scripts for the force constants and sums", "known_error": "In our tests of r²SCAN on magnetic insulators, mostly with a U, the highest optical frequency at Γ, without any longitudinal shift, was typically 1% from the measured one and at worst 35% (17 crystals), and the entropy, which lacks the spins' part, up to 22% too low (4)."}, "notes": ["The force constants are from frozen waves at 8 distinct wavevectors, on a superlattice that is at least 9 Å across.", "Its magnetic state has less symmetry than its space group, as has any distortion that comes with it, which can split modes, and where it makes two kinds of one named point, the softer is listed.", "The LO–TO splitting is from Born charges and ε∞ found by perturbation theory with PBEsol+U, on the crystal as relaxed in PBEsol+U, with a U of 2.4 eV on V, so the longitudinal modes and the highest frequency are less sure than the rest.", "On a superlattice under 10 Å across the displacements may be off by 5% or more, since it has few of the long waves on which they rest.", "The sums over the modes are given whether or not the crystal survives to each temperature, and leave out anharmonicity, thermal expansion and the spins' part.", "An instability between the calculated wavevectors could be missed, as could a weak one to a uniform strain.", "The Debye temperature is that of a Debye spectrum with the same mean frequency, and can lie far from the usual one, which rests on the sound waves.", "The dispersion's lines are in the reciprocal axes of the conventional cell, and run from Γ up to the wave that doubles the primitive cell. A point with * is interpolated, which is least sure for the lowest branches, and can make a real mode imaginary. At ζ = 0 the longitudinal modes have their shift for that direction. On a superlattice under 10 Å across, a low mode with * can be off by half or more, as one was in our test of HfVGe. The moments make some equivalent directions unlike. Each line is only one of those, and its indices don't say which.", "The values leave out spin–orbit coupling.", "The remaining notes are on the crystal's structure and ground state.", "In our tests on oxides, the gap in r²SCAN with a U missed measured ones by 0.5 eV on average, and was about as often too wide as too narrow.", "r²SCAN+U can choose the wrong magnetic order, or give one to a crystal that really has none."], "caution": "The crystal's structure or ground state is in some doubt; see the notes after the results.", "structure": {"cell": {"a": 4.743, "c": 9.355}, "sites": [["Zr", "2a", 0, 0, 0], ["Ta", "2a", 0, 0, 0.3367], ["V", "2a", 0, 0, 0.67], ["O", "4c", 0.1898, 0.1898, 0.4998], ["O", "4c", 0.1983, 0.1983, 0.1783], ["O", "4c", 0.2034, 0.2034, 0.8324]], "relaxed_in": "r²SCAN+U (U = 1 eV on V)", "starting_structure": "a calculated one from the Alexandria database"}, "values": {"has_imaginary_modes": false, "highest_frequency_cm-1": 831, "optical_frequencies_at_gamma_cm-1": [57, 57, 134, 134, 138, 138, 158, 159, 204, 205, 206, 223, 238, 238, 241, 263, 273, 273, 277, 293, 293, 306, 307, 320, 328, 332, 332, 359, 381, 393, 394, 413, 421, 435, 435, 458, 458, 497, 521, 521, 521, 548, 548, 550, 604, 615, 659, 681, 696, 802, 831], "frequencies_at_zone_boundary_cm-1": {"Z": [29, 29, 53, 53, 123, 123, 131, 131, 156, 156, 168, 168, 204, 204, 216, 216, 253, 253, 274, 274, 284, 284, 290, 290, 302, 302, 320, 320, 343, 343, 401, 401, 401, 401, 436, 436, 454, 454, 459, 459, 514, 514, 541, 541, 551, 551, 610, 610, 658, 658, 705, 705, 819, 819], "A": [45, 45, 68, 68, 119, 119, 139, 152, 155, 155, 206, 206, 215, 222, 229, 230, 247, 247, 247, 248, 263, 278, 290, 290, 312, 324, 348, 349, 352, 352, 364, 365, 385, 401, 423, 428, 428, 441, 458, 458, 478, 478, 478, 501, 511, 511, 558, 558, 670, 685, 751, 761, 801, 802], "M": [50, 50, 64, 64, 103, 103, 115, 115, 145, 145, 210, 210, 219, 219, 247, 247, 248, 248, 261, 261, 271, 271, 315, 315, 319, 319, 327, 327, 339, 339, 360, 360, 374, 374, 434, 434, 450, 450, 454, 454, 472, 472, 488, 488, 524, 524, 553, 553, 679, 679, 752, 752, 805, 805], "X": [80, 80, 117, 117, 131, 131, 146, 146, 157, 157, 180, 180, 215, 216, 235, 235, 241, 241, 263, 264, 280, 280, 303, 303, 313, 313, 330, 330, 357, 358, 377, 377, 389, 389, 420, 420, 440, 440, 482, 482, 504, 504, 537, 537, 568, 568, 586, 586, 667, 668, 729, 730, 812, 812], "R": [88, 88, 113, 113, 133, 133, 155, 155, 159, 159, 204, 204, 206, 206, 224, 224, 243, 243, 260, 260, 269, 269, 286, 286, 297, 297, 350, 350, 358, 358, 366, 366, 411, 411, 431, 431, 434, 434, 477, 477, 505, 505, 540, 540, 563, 563, 589, 589, 662, 662, 739, 739, 805, 805]}, "dispersion_cm-1": {"(ζ, 0, 0)": {"ζ = 0": [0, 0, 0, 57, 57, 134, 134, 138, 143, 159, 185, 205, 205, 206, 223, 238, 241, 259, 263, 273, 277, 292, 293, 306, 307, 320, 328, 330, 332, 359, 359, 381, 394, 397, 413, 421, 435, 435, 458, 486, 497, 521, 521, 543, 548, 550, 604, 615, 659, 681, 696, 753, 802, 831], "ζ = 1/4*": [58, 71, 81, 92, 108, 118, 138, 145, 157, 166, 185, 194, 202, 205, 220, 232, 253, 262, 272, 276, 285, 289, 296, 301, 304, 317, 318, 326, 345, 356, 362, 382, 388, 409, 413, 417, 436, 440, 473, 482, 507, 509, 515, 534, 553, 571, 599, 602, 669, 675, 692, 757, 800, 827], "ζ = 1/2": [80, 80, 117, 117, 131, 131, 146, 146, 157, 157, 180, 180, 215, 216, 235, 235, 241, 241, 263, 264, 280, 280, 303, 303, 313, 313, 330, 330, 357, 358, 377, 377, 389, 389, 420, 420, 440, 440, 482, 482, 504, 504, 537, 537, 568, 568, 586, 586, 667, 668, 729, 730, 812, 812]}, "(ζ, ζ, 0)": {"ζ = 0": [0, 0, 0, 57, 57, 134, 134, 138, 143, 159, 185, 205, 205, 206, 223, 238, 241, 259, 263, 273, 277, 292, 293, 306, 307, 320, 328, 330, 332, 359, 359, 381, 394, 397, 413, 421, 435, 435, 458, 486, 497, 521, 521, 543, 548, 550, 604, 615, 659, 681, 696, 753, 802, 831], "ζ = 1/4*": [67, 70, 75, 85, 114, 130, 133, 147, 156, 164, 180, 194, 210, 219, 229, 230, 239, 265, 269, 274, 280, 290, 293, 296, 311, 312, 319, 333, 349, 355, 364, 374, 386, 402, 408, 422, 435, 451, 470, 472, 494, 505, 510, 526, 553, 554, 574, 582, 668, 679, 714, 764, 804, 821], "ζ = 1/2": [50, 50, 64, 64, 103, 103, 115, 115, 145, 145, 210, 210, 219, 219, 247, 247, 248, 248, 261, 261, 271, 271, 315, 315, 319, 319, 327, 327, 339, 339, 360, 360, 374, 374, 434, 434, 450, 450, 454, 454, 472, 472, 488, 488, 524, 524, 553, 553, 679, 679, 752, 752, 805, 805]}, "(0, 0, ζ)": {"ζ = 0": [0, 0, 0, 57, 57, 134, 134, 137, 137, 158, 159, 205, 205, 206, 223, 238, 238, 241, 269, 273, 273, 293, 293, 307, 307, 320, 328, 332, 332, 335, 381, 393, 394, 413, 421, 435, 435, 458, 458, 495, 521, 521, 521, 548, 548, 550, 604, 615, 651, 659, 696, 701, 802, 831], "ζ = 1/4*": [23, 23, 53, 53, 71, 130, 130, 140, 145, 164, 164, 182, 204, 204, 221, 245, 245, 249, 251, 273, 273, 291, 291, 305, 305, 314, 326, 326, 331, 342, 389, 397, 397, 410, 431, 436, 436, 459, 459, 480, 517, 517, 531, 547, 550, 550, 606, 614, 654, 659, 701, 702, 808, 828], "ζ = 1/2": [29, 29, 53, 53, 123, 123, 131, 131, 156, 156, 168, 168, 204, 204, 216, 216, 253, 253, 274, 274, 284, 284, 290, 290, 302, 302, 320, 320, 343, 343, 401, 401, 401, 401, 436, 436, 454, 454, 459, 459, 514, 514, 541, 541, 551, 551, 610, 610, 658, 658, 705, 705, 819, 819]}}, "density_of_states": {"bin_width_cm-1": 50, "percent_of_modes": [0, 6, 8, 8, 9, 13, 8, 8, 9, 6, 6, 5, 1, 4, 2, 1, 4]}, "mean_frequency_cm-1": 362, "mean_frequency_by_element_cm-1": {"Zr": 209, "Ta": 163, "V": 283, "O": 433}, "debye_temperature_of_the_mean_frequency_K": 694, "widest_gap_cm-1": 36, "branch_groups": [{"branches": 48, "range_cm-1": [0, 615], "kinetic_energy_percent": {"O": 63, "Ta": 12, "V": 12, "Zr": 12}}, {"branches": 2, "range_cm-1": [651, 685], "kinetic_energy_percent": {"O": 97}}, {"branches": 2, "range_cm-1": [692, 765], "kinetic_energy_percent": {"O": 94}}, {"branches": 2, "range_cm-1": [800, 831], "kinetic_energy_percent": {"O": 97}}], "zero_point_energy_meV_per_atom": 67.3, "vibrational_free_energy_meV_per_atom": {"50 K": 67, "100 K": 66, "200 K": 57, "298 K": 42, "600 K": -42, "1000 K": -209}, "vibrational_entropy_J_per_K_mol_atoms": {"50 K": 1.1, "100 K": 4.2, "200 K": 11.9, "298 K": 18.7, "600 K": 33.7, "1000 K": 45.8}, "isochoric_heat_capacity_J_per_K_mol_atoms": {"50 K": 2.4, "100 K": 7.3, "200 K": 15.0, "298 K": 19.0, "600 K": 23.1, "1000 K": 24.2}, "isochoric_specific_heat_at_298_K_J_per_g_K": 0.409, "mean_on_site_force_constant_N_per_m": {"Zr": 310, "Ta": 424, "V": 277, "O": 208}, "rms_displacement_along_one_axis_at_298_K_Å": {"Zr": 0.069, "Ta": 0.062, "V": 0.061, "O": 0.078}, "rms_displacement_along_one_axis_at_0_K_Å": {"Zr": 0.035, "Ta": 0.028, "V": 0.037, "O": 0.055}, "rms_displacement_by_axis_at_298_K_Å": {"Zr": {"c": 0.06, "perpendicular to c": 0.074}, "Ta": {"c": 0.056, "perpendicular to c": 0.065}, "V": {"c": 0.055, "perpendicular to c": 0.064}, "O": {"c": 0.074, "perpendicular to c": 0.08}}}, "ground_state": {"method": "r²SCAN+U", "program": "dft", "energy_above_hull_meV_per_atom": 35, "magnetic_order": "antiferromagnetic", "kind_of_order_is_decided_in_this_method": false}, "notes_on_the_results": {"notes": ["The optical frequencies at Γ are without the shift of the longitudinal modes, which takes none above the highest.", "The zone's boundary is listed only where a wave doubles the cell. The softest mode there has 63% of its kinetic energy on Ta, 17% on O and 13% on Zr, and moves the atoms mostly perpendicular to c. Ta moves furthest.", "The forces are those of its calculated antiferromagnetic order at 0 K.", "The remaining notes are on the crystal's structure and ground state.", "The magnetic order is undecided, since the lowest states are too close to rank with confidence.", "The gap depends on the order: in r²SCAN+U and on the same k-points, another state, with a net moment of 2.0 μB per formula unit, has a gap that is 0.09 eV narrower."]}, "run_times": {"this_property": ["r²SCAN+U single point, 244 runs (spin-polarised): from 57 s (36 atoms, 64 k-points) to 5.4 min (72 atoms, 32 k-points) on 16 vCPUs, summing to 11 h.", "PBEsol+U single point, 2 runs (36 atoms, 24 k-points, spin-polarised): 52 to 54 s each on 4 vCPUs (AMD EPYC).", "PBEsol+U single point (36 atoms, 90 k-points, spin-polarised): 32 s on 16 vCPUs (AMD EPYC).", "PBEsol+U search for the lowest filling of the orbitals (36 atoms, 12 k-points, spin-polarised, light settings): 5.8 min on 4 vCPUs (AMD EPYC).", "PBEsol+U relaxation (36 atoms, 24 k-points, spin-polarised, 5 steps): 29 s on 16 vCPUs (AMD EPYC).", "PBEsol+U single point with band energies, 3 runs (36 atoms, 90 k-points, spin-polarised): from 38 s (bands at 9 k-points) to 95 s (bands at 75 k-points) on 16 vCPUs (AMD EPYC), summing to 3.0 min.", "PBEsol+U DFPT permittivity and Born charges with their ground state (36 atoms, 60 k-points, 240-point k-mesh for the field's response in a reduced basis, spin-polarised): 11 min on 32 vCPUs (AMD EPYC).", "phonopy, phonon spectrum and thermal properties from given force constants (18 atoms): 6 s on 4 vCPUs (AMD EPYC).", "phonopy, phonon density of states from given force constants (18 atoms): 4 s on 4 vCPUs (AMD EPYC).", "phonopy, phonon dispersion from given force constants (18 atoms): 2 s on 4 vCPUs (AMD EPYC).", "Together these used 183 vCPU-hours."]}}